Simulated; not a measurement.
{"material": "amorphous SiO₂/largely crystalline HfO₂ with an oxide layer of 75% Ti and 25% Ce", "family": "dipole layers between amorphous silica and largely crystalline hafnia", "design": {"dopant": "Ti", "codopant": "Ce", "share": 25}, "added_cations_1e14_per_cm2": {"Ce": 1.81, "Ti": 5.44}, "method": "Learned potentials made this structure. NEP89 quenched the two films, and PET-MAD relaxed them, and then, with every mass set to 25 u, melted the middle of the stack at 5000 K, held it at 3200 K for 4.5 ps, cooled it to 1400 K in 9 ps and then to 100 K, and relaxed it. r²SCAN at 500 eV (PAW, Γ point, dipole correction) then relaxed it for up to 12 steps, towards 0.12 eV/Å. Atoms tagged 0 stayed where the potentials put them, and those tagged 2 moved as one body. The undoped stacks' and crystalline oxides' values were calculated beforehand in the DFT code, with the same PAW files. A threshold shift is the vacuum step of a blank, which is the same stack with a layer of HfO₂, less this stack's.", "check_against_measurements": "This method missed its check: for six elements, differences between mean shifts were 0.32 V off, where 0.25 was allowed and predicting no change gives 0.44. That supports a large change's direction, and not its size. The other quantities are unchecked. No measured shift was compared for Ce. Measured with Ti alone, in other stacks: about +0.25 V for 1 nm of its oxide (Maeng et al., Applied Physics Letters 96, 082905, 2010).", "limits": "There is no silicon channel, gate metal or fixed charge, and the layer was put at the interface by hand. The potentials have no explicit long-range electrostatics. PET-MAD's energies favour large dipoles more than r²SCAN's do, so it probably exaggerates differences between layers. The slab's free faces can set its gap. The melt's height is fixed by an assumed volume for each oxide, which the added thickness mostly repeats.", "note": "This is one small glass. Its step scatters from glass to glass by 0.6 to 1.2 V, depending on the layer, so only the mean of many is a prediction. A state's shares are as the DFT code divides it among the atoms, and another division would give other shares.", "zero_of_the_shifts": "The blank only adds HfO₂ to HfO₂, which should shift nothing, yet its vacuum step lies 0.26 ± 0.05 V from that of the stack with no layer, for an unknown cause. So the zero of these shifts is unsure by about that much, and those from the blank were mostly more negative than the measured ones.", "threshold_shift_of_all_cells_V": {"mean": -0.278, "standard_error": 0.061, "cells": 122, "mean_from_the_stack_with_no_layer": -0.015}, "r2SCAN": {"vacuum_step_hafnia_less_silica_eV": -1.643, "slab_gap_eV": 0.796, "highest_filled_state_shares": {"O": 0.93, "Si": 0.02, "Hf": 0.03, "Ti": 0.01, "Ce": 0.01}, "lowest_empty_state_shares": {"O": 0.03, "Si": 0.0, "Hf": 0.0, "Ti": 0.0, "Ce": 0.97}, "threshold_shift_V": 0.847, "largest_force_left_eV_per_angstrom": 0.089, "dopants": {"Ce": {"effective_coordination_number": 5.16, "oxygen_bond_angstrom": 2.24, "share_of_its_oxygens_on_Si": 0.0, "share_of_its_oxygens_on_Hf": 0.58}, "Ti": {"effective_coordination_number": 3.99, "oxygen_bond_angstrom": 1.838, "share_of_its_oxygens_on_Si": 0.0, "share_of_its_oxygens_on_Hf": 0.65}}, "Si_O_Si_bridges": 48, "oxygens_on_one_Si": 1, "O_O_bonds": 0}, "structure_from_the_learned_potentials": {"cell_angstrom": [10.5, 10.5, 29.0], "elements": "O Si O O Si O O O Si O O O Si Si O O Si O O Si Si Si O O O O O O O Si Si O O Si O Si Si O Si O O O O O O O Si O O Si O Si O Si O Si O O O Si O O O Si O O Si Si O O O O O O Hf O O Hf O Hf O Hf O O Hf O O O O O O Hf O O Hf Hf O O Hf O Hf O O O O O O Hf Hf Hf O Hf O Hf Hf O Hf O O O O Hf O O O Hf Hf O O Hf O O O Hf O O Hf O O O Hf O O O O Ti Ti O O O O O O Ti O O O Ti Ce Ti O O Ce O O Ti O O", "tags": "111010011110011110000000011011011100110100001000111110100110100100001011222122221211212122112121111122112111112221121122112212211222121112221221111111111111111111111111", "positions_angstrom": [[8.472, 3.502, 15.525], [9.731, 9.629, 11.852], [5.985, 6.182, 9.058], [5.727, 4.44, 7.276], [4.207, 8.202, 11.58], [9.86, 3.636, 5.876], [4.069, 10.345, 7.615], [7.619, 7.886, 10.419], [0.704, 1.641, 11.81], [6.83, 3.862, 9.634], [0.51, 9.409, 15.663], [3.89, 1.062, 5.273], [5.192, 7.603, 6.061], [6.121, 1.19, 10.836], [0.929, 4.671, 9.88], [3.228, 5.757, 9.087], [1.621, 6.035, 9.253], [2.062, 2.992, 5.625], [9.553, 6.292, 6.034], [6.739, 4.906, 8.434], [4.602, 10.347, 6.07], [10.162, 10.208, 6.502], [0.714, 2.523, 7.813], [4.682, 3.587, 5.188], [3.867, 2.398, 7.531], [8.34, 9.123, 12.6], [2.195, 1.248, 12.255], [0.279, 1.008, 5.705], [8.916, 2.305, 9.122], [8.52, 8.68, 9.318], [3.622, 2.554, 5.912], [0.543, 8.77, 12.012], [4.819, 1.58, 11.727], [7.018, 8.752, 11.664], [6.201, 0.14, 6.237], [4.479, 6.776, 8.904], [1.387, 7.32, 12.076], [0.592, 1.435, 10.222], [4.22, 1.172, 8.557], [3.196, 0.97, 9.799], [7.399, 4.626, 5.3], [4.439, 8.884, 5.363], [8.222, 4.952, 7.748], [5.248, 6.187, 5.266], [5.685, 1.353, 9.261], [1.017, 6.368, 7.742], [5.783, 4.693, 5.684], [9.318, 7.638, 8.37], [1.254, 7.332, 13.766], [0.107, 4.508, 11.271], [3.705, 9.718, 11.795], [3.461, 0.745, 11.397], [10.042, 0.657, 12.476], [8.778, 4.847, 6.201], [6.502, 10.16, 11.077], [7.301, 9.563, 6.74], [8.658, 9.953, 5.961], [3.065, 7.245, 12.154], [1.351, 7.187, 10.338], [10.303, 7.266, 7.126], [7.42, 2.072, 11.286], [10.142, 0.188, 8.056], [4.367, 7.405, 7.431], [8.111, 3.132, 10.254], [7.586, 9.566, 8.343], [0.325, 8.695, 6.472], [10.347, 1.604, 8.824], [0.586, 2.57, 6.197], [9.034, 4.247, 10.961], [6.732, 8.081, 6.338], [9.373, 9.696, 10.268], [4.405, 7.965, 9.991], [8.771, 9.404, 21.797], [5.271, 6.681, 21.996], [1.772, 8.155, 23.382], [5.359, 7.664, 18.039], [3.513, 1.76, 23.806], [0.018, 0.319, 22.276], [5.264, 4.152, 21.8], [0.018, 5.568, 22.283], [0.687, 4.356, 15.081], [5.273, 8.155, 23.387], [2.193, 2.312, 18.693], [6.892, 5.421, 20.134], [7.019, 0.317, 22.283], [1.645, 5.471, 18.277], [7.017, 1.757, 23.811], [3.544, 0.057, 20.006], [0.021, 9.45, 23.749], [1.769, 6.681, 21.994], [1.523, 7.971, 17.924], [7.067, 6.54, 18.325], [1.768, 1.431, 21.99], [3.602, 10.086, 16.354], [8.765, 2.904, 23.387], [10.408, 6.49, 18.397], [3.459, 7.987, 19.744], [8.278, 9.52, 15.44], [3.503, 0.948, 18.094], [8.722, 7.818, 18.059], [1.766, 2.903, 23.383], [7.024, 9.451, 23.759], [10.245, 1.567, 16.125], [0.062, 0.023, 20.142], [3.521, 7.011, 23.806], [7.134, 0.047, 20.097], [1.706, 10.407, 18.036], [5.387, 4.085, 19.754], [8.896, 3.759, 19.704], [1.742, 9.105, 19.686], [0.018, 1.756, 23.807], [3.519, 5.568, 22.281], [8.77, 6.681, 21.995], [0.126, 1.364, 18.469], [1.594, 3.982, 19.655], [8.768, 1.434, 21.994], [10.479, 6.077, 14.443], [7.053, 8.047, 19.866], [3.523, 9.453, 23.758], [0.022, 7.008, 23.81], [8.687, 2.088, 18.457], [8.824, 9.146, 19.688], [5.276, 9.402, 21.801], [5.269, 1.43, 21.997], [0.402, 5.809, 12.199], [8.772, 8.155, 23.384], [7.018, 5.566, 22.284], [0.045, 2.639, 20.183], [3.516, 4.89, 20.044], [3.518, 0.317, 22.28], [7.009, 4.199, 23.761], [1.775, 9.402, 21.796], [5.825, 4.157, 15.034], [5.265, 2.905, 23.386], [9.381, 10.139, 17.942], [10.465, 5.252, 20.169], [5.243, 8.992, 19.625], [8.76, 4.154, 21.803], [7.023, 7.007, 23.812], [1.766, 4.152, 21.8], [6.828, 1.404, 18.662], [0.011, 4.199, 23.757], [3.514, 4.202, 23.758], [6.149, 0.458, 14.343], [7.008, 2.869, 20.061], [10.194, 3.357, 16.182], [7.45, 5.057, 15.082], [5.394, 10.405, 18.093], [8.732, 5.246, 18.307], [10.166, 6.922, 16.266], [3.062, 7.509, 15.972], [8.569, 5.793, 13.873], [0.136, 3.534, 17.929], [9.506, 8.83, 16.504], [4.272, 1.911, 16.191], [3.441, 4.603, 16.453], [7.243, 6.289, 16.295], [2.108, 8.953, 16.385], [3.507, 6.449, 17.746], [4.882, 3.708, 16.504], [5.702, 8.031, 12.289], [5.574, 4.974, 17.913], [8.239, 1.026, 14.852], [0.002, 7.93, 19.908], [6.883, 1.301, 16.58], [5.318, 0.433, 15.89], [0.495, 3.196, 12.166], [4.997, 2.495, 18.515]]}, "structure_after_r2SCAN": {"cell_angstrom": [10.5, 10.5, 29.0], "elements": "O Si O O Si O O O Si O O O Si Si O O Si O O Si Si Si O O O O O O O Si Si O O Si O Si Si O Si O O O O O O O Si O O Si O Si O Si O Si O O O Si O O O Si O O Si Si O O O O O O Hf O O Hf O Hf O Hf O O Hf O O O O O O Hf O O Hf Hf O O Hf O Hf O O O O O O Hf Hf Hf O Hf O Hf Hf O Hf O O O O Hf O O O Hf Hf O O Hf O O O Hf O O Hf O O O Hf O O O O Ti Ti O O O O O O Ti O O O Ti Ce Ti O O Ce O O Ti O O", "tags": "111010011110011110000000011011011100110100001000111110100110100100001011222122221211212122112121111122112111112221121122112212211222121112221221111111111111111111111111", "positions_angstrom": [[8.651, 2.845, 15.584], [9.775, 9.488, 11.873], [5.987, 6.184, 9.058], [5.727, 4.44, 7.276], [4.198, 8.174, 11.578], [9.86, 3.636, 5.876], [4.069, 10.345, 7.615], [7.614, 7.876, 10.424], [0.704, 1.556, 11.795], [6.805, 3.844, 9.617], [0.665, 8.773, 15.757], [3.89, 1.062, 5.273], [5.192, 7.603, 6.061], [6.13, 1.172, 10.827], [0.935, 4.609, 9.829], [3.229, 5.754, 9.086], [1.618, 6.008, 9.251], [2.062, 2.992, 5.625], [9.553, 6.292, 6.034], [6.739, 4.906, 8.434], [4.602, 10.347, 6.07], [10.162, 10.208, 6.502], [0.714, 2.523, 7.813], [4.682, 3.587, 5.188], [3.867, 2.398, 7.531], [8.343, 9.086, 12.62], [2.205, 1.23, 12.252], [0.279, 1.008, 5.705], [8.917, 2.295, 9.116], [8.517, 8.663, 9.317], [3.622, 2.554, 5.912], [0.502, 8.558, 12.202], [4.841, 1.534, 11.75], [7.008, 8.736, 11.668], [6.201, 0.14, 6.237], [4.479, 6.776, 8.904], [1.405, 7.146, 12.15], [0.592, 1.362, 10.21], [4.22, 1.172, 8.557], [3.207, 0.97, 9.809], [7.399, 4.626, 5.3], [4.439, 8.884, 5.363], [8.222, 4.952, 7.748], [5.248, 6.187, 5.266], [5.687, 1.338, 9.26], [1.017, 6.368, 7.742], [5.783, 4.693, 5.684], [9.318, 7.638, 8.37], [1.358, 6.955, 13.848], [0.09, 4.422, 11.197], [3.68, 9.686, 11.791], [3.475, 0.722, 11.4], [10.114, 0.511, 12.486], [8.778, 4.847, 6.201], [6.535, 10.147, 11.071], [7.301, 9.563, 6.74], [8.658, 9.953, 5.961], [3.085, 7.196, 12.166], [1.331, 7.101, 10.394], [10.303, 7.266, 7.126], [7.421, 2.061, 11.266], [10.142, 0.188, 8.056], [4.367, 7.405, 7.431], [8.089, 3.122, 10.23], [7.586, 9.566, 8.343], [0.325, 8.695, 6.472], [10.347, 1.604, 8.824], [0.586, 2.57, 6.197], [9.012, 4.26, 10.894], [6.732, 8.081, 6.338], [9.458, 9.581, 10.291], [4.4, 7.963, 9.989], [8.992, 8.628, 21.84], [5.492, 5.906, 22.039], [1.993, 7.38, 23.425], [5.582, 6.932, 18.091], [3.734, 0.984, 23.849], [0.239, -0.457, 22.319], [5.485, 3.376, 21.843], [0.239, 4.792, 22.326], [0.864, 3.742, 15.084], [5.494, 7.379, 23.43], [2.406, 1.598, 18.725], [7.121, 4.661, 20.173], [7.24, -0.458, 22.326], [1.873, 4.764, 18.338], [7.238, 0.981, 23.854], [3.776, -0.684, 20.047], [0.242, 8.675, 23.792], [1.99, 5.905, 22.037], [1.743, 7.264, 17.938], [7.282, 5.802, 18.376], [1.989, 0.656, 22.033], [3.8, 9.415, 16.382], [8.986, 2.128, 23.43], [10.623, 5.76, 18.419], [3.672, 7.259, 19.764], [8.445, 8.851, 15.5], [3.72, 0.23, 18.155], [8.936, 7.085, 18.113], [1.986, 2.127, 23.426], [7.245, 8.675, 23.802], [10.386, 0.897, 16.046], [0.282, -0.715, 20.183], [3.742, 6.235, 23.849], [7.342, -0.705, 20.136], [1.918, 9.695, 18.08], [5.602, 3.337, 19.794], [9.103, 3.032, 19.74], [1.953, 8.369, 19.718], [0.238, 0.98, 23.85], [3.74, 4.792, 22.324], [8.991, 5.906, 22.038], [0.337, 0.646, 18.53], [1.819, 3.26, 19.691], [8.989, 0.658, 22.037], [10.713, 5.503, 14.433], [7.27, 7.296, 19.921], [3.744, 8.678, 23.8], [0.243, 6.233, 23.853], [8.908, 1.368, 18.484], [9.04, 8.397, 19.735], [5.497, 8.626, 21.844], [5.49, 0.654, 22.04], [0.431, 5.65, 12.187], [8.993, 7.379, 23.427], [7.239, 4.791, 22.327], [0.259, 1.908, 20.208], [3.738, 4.138, 20.097], [3.739, -0.458, 22.323], [7.23, 3.424, 23.804], [1.996, 8.627, 21.839], [6.033, 3.518, 15.033], [5.486, 2.13, 23.428], [9.577, 9.422, 17.999], [10.672, 4.51, 20.197], [5.468, 8.258, 19.662], [8.98, 3.378, 21.846], [7.244, 6.232, 23.854], [1.986, 3.376, 21.843], [7.052, 0.668, 18.716], [0.232, 3.424, 23.8], [3.735, 3.427, 23.801], [6.34, -0.158, 14.381], [7.232, 2.124, 20.105], [10.405, 2.705, 16.186], [7.664, 4.42, 15.108], [5.619, 9.672, 18.109], [8.952, 4.511, 18.321], [10.368, 6.235, 16.287], [3.268, 6.837, 15.979], [8.8, 5.178, 13.933], [0.368, 2.812, 17.936], [9.686, 8.135, 16.552], [4.51, 1.23, 16.266], [3.65, 3.934, 16.455], [7.442, 5.63, 16.331], [2.304, 8.276, 16.394], [3.709, 5.767, 17.76], [5.102, 3.049, 16.497], [5.694, 8.016, 12.285], [5.796, 4.223, 17.943], [8.435, 0.379, 14.909], [0.228, 7.189, 19.939], [7.101, 0.602, 16.625], [5.515, -0.255, 15.938], [0.415, 3.104, 12.111], [5.203, 1.724, 18.624]]}, "run_times": ["melt and quench of 2 cells with the learned potential PET-MAD, 64 runs (168 atoms): 2,931 to 5,860 s each on 4 vCPUs (AMD EPYC).", "r²SCAN relaxation, 128 runs (168 atoms): 215 to 11,271 s each on 16 vCPUs (AMD EPYC, Intel Xeon).", "HSE06 single point, 4 runs (168 atoms): 455 to 694 s each on 16 vCPUs (AMD EPYC)."]}